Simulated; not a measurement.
{"material": "amorphous Hf₀.₅Mg₀.₅O₁.₂₉N₀.₁₄ on 3C-SiC", "family": "amorphous insulators on silicon, germanium and other cubic channels", "design": {"channel": "3C-SiC", "host": "Mg", "guest": "Hf", "share": 0.5, "nitrogen": 0.1}, "what": "one cell of amorphous Hf₀.₅Mg₀.₅O₁.₂₉N₀.₁₄", "formula": "Hf23Mg23N6O60", "method": "Quenched from the melt with the learned potential PET-MAD, which also gave the vibrations, and relaxed with its cell in r²SCAN (our DFT code). The gap with vibrations is from one snapshot, so its difference from the gap at rest is noisy. A gap is at Γ. It passes over one filled level for every 20 anions, and up to as many empty ones that are spread over fewer than ten atoms. The optical permittivity is from r²SCAN in VASP.", "check_against_measurements": {"summary": "This method failed its check, against internal photoemission from one group on 12 channels and photoemission from seven groups on silicon. Between channels, a change in the insulator's conduction edge over the channel's valence edge was 0.68 eV off (root mean square), where 0.5 was allowed and predicting no change gives 0.70. A change of insulator was 0.69 eV off for electrons, against 0.64, and 0.87 for holes, against 0.92. Without silica, both were about twice as far off as predicting no change. Against internal photoemission, the conduction edges of insulators other than silica lay 0.5 eV too low on silicon, on average, and 0.5 eV too high on germanium. Barriers for holes were 0.7 eV too high on average, and Al₂O₃'s and HfO₂'s on silicon 0.9 to 2.3 eV too high. Nine of the alloy channels weren't compared, SiGe among them. The channel's gap, which the barrier for electrons subtracts, is unchecked, as are the density, the permittivity and the bonds.", "properties": {}}, "caveats": ["By our own rule, a cell is partly crystallised if its cations' strongest Bragg peak is over half a perfect crystal's. Glassy ones have 0.15 to 0.4 of it, and some lie between.", "The hybrid's gaps of these glasses can miss those of real films by about 2 eV either way. Silica's is 9.9 eV against a measured 8.9 (Afanas'ev and Stesmans, 2000)."], "quench_ps": 14.4, "partly_crystallised": false, "density_g_cm3": 6.597, "optical_permittivity_zz": 3.728, "gap_ev": {"r2scan": 3.79, "hse06": 4.645, "dielectric_dependent_pbe0": 5.534, "dielectric_dependent_pbe0_with_vibrations": 5.448}, "cations": {"Hf": {"anions_around": 5.913, "median_bond_angstrom": 2.09}, "Mg": {"anions_around": 4.87, "median_bond_angstrom": 2.059}}, "largest_force_left_ev_angstrom": 0.042, "structure_from_learned_potential": {"lattice_angstrom": [[11.281, 0.0, 0.0], [0.0, 11.281, 0.0], [0.0, 0.0, 11.281]], "sites_fractional": [["Hf", 0.207, 0.4569, 0.857], ["O", 0.567, 0.9412, 0.861], ["Mg", 0.928, 0.786, 0.4092], ["O", 0.3219, 0.1551, 0.7887], ["Mg", 0.9739, 0.2731, 0.6693], ["Hf", 0.2232, 0.0124, 0.7627], ["Hf", 0.2666, 0.3389, 0.1387], ["O", 0.8604, 0.939, 0.8134], ["O", 0.3766, 0.9064, 0.7027], ["N", 0.2558, 0.5507, 0.66], ["O", 0.9543, 0.1992, 0.5131], ["Hf", 0.8201, 0.8698, 0.6471], ["Mg", 0.9096, 0.4165, 0.8552], ["O", 0.97, 0.6789, 0.7082], ["O", 0.471, 0.6876, 0.7056], ["O", 0.159, 0.1376, 0.3821], ["O", 0.475, 0.5312, 0.4578], ["Mg", 0.4948, 0.3434, 0.9326], ["O", 0.3547, 0.8202, 0.3514], ["Hf", 0.4439, 0.6459, 0.3314], ["O", 0.9156, 0.0973, 0.2938], ["O", 0.0908, 0.9306, 0.1236], ["Hf", 0.3602, 0.9197, 0.5225], ["Hf", 0.4098, 0.6252, 0.0173], ["O", 0.268, 0.5947, 0.3503], ["O", 0.5192, 0.5231, 0.8977], ["O", 0.8357, 0.7549, 0.0133], ["O", 0.6025, 0.231, 0.8582], ["O", 0.5496, 0.1312, 0.6525], ["O", 0.3723, 0.2817, 0.2659], ["Mg", 0.6698, 0.2626, 0.6966], ["Mg", 0.2544, 0.1551, 0.9623], ["O", 0.3868, 0.2539, 0.0348], ["O", 0.3307, 0.9851, 0.9323], ["O", 0.2352, 0.0444, 0.5787], ["Hf", 0.7535, 0.0535, 0.1844], ["Hf", 0.8353, 0.2554, 0.3884], ["Mg", 0.1902, 0.869, 0.982], ["Mg", 0.8056, 0.6061, 0.68], ["O", 0.7638, 0.2412, 0.226], ["N", 0.0531, 0.6735, 0.2412], ["O", 0.0754, 0.7333, 0.9984], ["Mg", 0.4798, 0.1768, 0.161], ["Hf", 0.9472, 0.0821, 0.8598], ["O", 0.1255, 0.3614, 0.7165], ["O", 0.0405, 0.6512, 0.4718], ["Hf", 0.08, 0.0609, 0.2431], ["Hf", 0.071, 0.5243, 0.6174], ["Mg", 0.075, 0.7935, 0.6418], ["Mg", 0.5506, 0.8413, 0.7086], ["O", 0.581, 0.7685, 0.2979], ["Hf", 0.6021, 0.0876, 0.4963], ["N", 0.2323, 0.7849, 0.5513], ["O", 0.9766, 0.9025, 0.5604], ["Mg", 0.4851, 0.9352, 0.2973], ["Hf", 0.0383, 0.5111, 0.3308], ["Hf", 0.976, 0.7964, 0.1357], ["O", 0.1184, 0.4336, 0.469], ["Hf", 0.7058, 0.7583, 0.1643], ["O", 0.7412, 0.987, 0.5509], ["O", 0.054, 0.0934, 0.6992], ["O", 0.7395, 0.5795, 0.1472], ["O", 0.6473, 0.0114, 0.3242], ["O", 0.8747, 0.3613, 0.0286], ["O", 0.0915, 0.9147, 0.367], ["O", 0.663, 0.9153, 0.0847], ["O", 0.1162, 0.0514, 0.9113], ["O", 0.3485, 0.7852, 0.0508], ["N", 0.8555, 0.2361, 0.8117], ["O", 0.4361, 0.0098, 0.1547], ["O", 0.883, 0.4232, 0.3305], ["O", 0.1492, 0.1915, 0.1424], ["O", 0.7937, 0.7442, 0.5179], ["O", 0.5365, 0.8824, 0.527], ["Mg", 0.9541, 0.6719, 0.887], ["O", 0.8022, 0.5556, 0.8531], ["Mg", 0.291, 0.2832, 0.6791], ["Mg", 0.5399, 0.3727, 0.4988], ["Mg", 0.2973, 0.477, 0.4841], ["O", 0.5927, 0.4234, 0.6616], ["O", 0.169, 0.3144, 0.9631], ["Mg", 0.3207, 0.1984, 0.4096], ["Mg", 0.0293, 0.3055, 0.0697], ["O", 0.7119, 0.7681, 0.7461], ["O", 0.4292, 0.0611, 0.4199], ["O", 0.1674, 0.8372, 0.79], ["O", 0.3689, 0.3818, 0.8064], ["O", 0.2994, 0.624, 0.8702], ["O", 0.4632, 0.5718, 0.1789], ["O", 0.1011, 0.4271, 0.1843], ["Hf", 0.682, 0.5597, 0.9776], ["Hf", 0.1828, 0.7533, 0.3786], ["O", 0.3659, 0.3198, 0.528], ["O", 0.649, 0.3903, 0.0309], ["Mg", 0.7249, 0.8614, 0.9091], ["N", 0.6804, 0.2524, 0.4787], ["Hf", 0.458, 0.5128, 0.7222], ["O", 0.2768, 0.5002, 0.0483], ["Hf", 0.2971, 0.7266, 0.7173], ["Hf", 0.0638, 0.0571, 0.5164], ["Mg", 0.1163, 0.5806, 0.0775], ["Hf", 0.473, 0.9124, 0.0158], ["N", 0.835, 0.8413, 0.2563], ["O", 0.0472, 0.5185, 0.9107], ["O", 0.8616, 0.0962, 0.0251], ["O", 0.6321, 0.1406, 0.0821], ["Hf", 0.7414, 0.2383, 0.9744], ["Mg", 0.6833, 0.8478, 0.4231], ["O", 0.9144, 0.4492, 0.6597], ["Mg", 0.4924, 0.0952, 0.8071], ["Mg", 0.7805, 0.4111, 0.1741], ["O", 0.5802, 0.7158, 0.0086]]}, "structure_after_r2scan": {"lattice_angstrom": [[11.118, -0.009, 0.042], [-0.009, 11.278, -0.013], [0.042, -0.013, 11.461]], "sites_fractional": [["Hf", 0.2037, 0.4525, 0.8608], ["O", 0.5679, 0.9378, 0.8595], ["Mg", 0.928, 0.7783, 0.3908], ["O", 0.3207, 0.1537, 0.7875], ["Mg", 0.9682, 0.2732, 0.6689], ["Hf", 0.22, 0.0122, 0.7621], ["Hf", 0.2635, 0.3368, 0.1403], ["O", 0.8533, 0.9455, 0.8053], ["O", 0.3768, 0.9059, 0.7026], ["N", 0.2602, 0.5485, 0.6593], ["O", 0.9529, 0.2019, 0.5118], ["Hf", 0.8171, 0.8764, 0.6365], ["Mg", 0.9099, 0.4145, 0.8578], ["O", 0.9773, 0.6681, 0.7093], ["O", 0.4737, 0.6861, 0.7109], ["O", 0.1625, 0.1326, 0.3842], ["O", 0.4795, 0.5322, 0.449], ["Mg", 0.4905, 0.3424, 0.9364], ["O", 0.3548, 0.8217, 0.3539], ["Hf", 0.4441, 0.6462, 0.3274], ["O", 0.9169, 0.0972, 0.2931], ["O", 0.0994, 0.9284, 0.1282], ["Hf", 0.3626, 0.9194, 0.5254], ["Hf", 0.4091, 0.6247, 0.0148], ["O", 0.2652, 0.5939, 0.3482], ["O", 0.5198, 0.5204, 0.8998], ["O", 0.8386, 0.7569, 0.0087], ["O", 0.5988, 0.2291, 0.8651], ["O", 0.559, 0.1325, 0.6548], ["O", 0.3699, 0.2833, 0.2662], ["Mg", 0.6718, 0.2639, 0.7095], ["Mg", 0.2516, 0.1538, 0.9615], ["O", 0.3834, 0.251, 0.0371], ["O", 0.332, 0.9885, 0.9314], ["O", 0.2344, 0.0429, 0.5814], ["Hf", 0.7561, 0.0498, 0.1843], ["Hf", 0.837, 0.2557, 0.3827], ["Mg", 0.1922, 0.871, 0.9813], ["Mg", 0.806, 0.603, 0.6877], ["O", 0.7712, 0.2417, 0.2183], ["N", 0.0435, 0.6747, 0.2454], ["O", 0.0811, 0.7307, 0.0004], ["Mg", 0.4776, 0.1764, 0.1625], ["Hf", 0.9428, 0.0844, 0.8567], ["O", 0.1225, 0.3623, 0.7199], ["O", 0.042, 0.6506, 0.4744], ["Hf", 0.0827, 0.0565, 0.2483], ["Hf", 0.0709, 0.52, 0.6178], ["Mg", 0.0754, 0.7871, 0.6394], ["Mg", 0.5512, 0.8397, 0.7089], ["O", 0.5812, 0.7715, 0.2947], ["Hf", 0.6033, 0.0936, 0.4955], ["N", 0.2365, 0.781, 0.5519], ["O", 0.9832, 0.9093, 0.578], ["Mg", 0.4812, 0.9391, 0.2962], ["Hf", 0.0415, 0.511, 0.3332], ["Hf", 0.9784, 0.7973, 0.132], ["O", 0.121, 0.4323, 0.4694], ["Hf", 0.7041, 0.76, 0.1599], ["O", 0.7497, 0.9986, 0.5392], ["O", 0.0541, 0.104, 0.7011], ["O", 0.743, 0.5817, 0.1468], ["O", 0.6455, 0.0148, 0.3224], ["O", 0.8729, 0.3652, 0.0284], ["O", 0.0832, 0.911, 0.3739], ["O", 0.6608, 0.9152, 0.0818], ["O", 0.1122, 0.047, 0.9106], ["O", 0.3505, 0.7865, 0.0452], ["N", 0.8495, 0.2385, 0.8131], ["O", 0.4298, 0.0095, 0.1552], ["O", 0.8834, 0.4244, 0.3318], ["O", 0.1474, 0.1889, 0.1471], ["O", 0.7977, 0.7569, 0.505], ["O", 0.5418, 0.8844, 0.53], ["Mg", 0.959, 0.6721, 0.8865], ["O", 0.8018, 0.5543, 0.8555], ["Mg", 0.2905, 0.2821, 0.6798], ["Mg", 0.544, 0.3773, 0.5013], ["Mg", 0.3006, 0.4785, 0.4844], ["O", 0.5929, 0.4232, 0.6636], ["O", 0.1619, 0.3111, 0.9651], ["Mg", 0.3224, 0.2021, 0.4106], ["Mg", 0.0223, 0.2961, 0.0747], ["O", 0.7165, 0.7661, 0.7377], ["O", 0.4288, 0.062, 0.4227], ["O", 0.166, 0.8356, 0.7897], ["O", 0.3672, 0.3779, 0.8094], ["O", 0.3005, 0.6197, 0.8688], ["O", 0.462, 0.5756, 0.1756], ["O", 0.0978, 0.4258, 0.1857], ["Hf", 0.6837, 0.5562, 0.9814], ["Hf", 0.1834, 0.7534, 0.3835], ["O", 0.3678, 0.3208, 0.5306], ["O", 0.6434, 0.3894, 0.037], ["Mg", 0.7261, 0.8573, 0.9027], ["N", 0.6775, 0.2563, 0.4652], ["Hf", 0.4563, 0.5113, 0.7286], ["O", 0.2764, 0.4974, 0.0475], ["Hf", 0.2978, 0.7251, 0.7188], ["Hf", 0.063, 0.0598, 0.52], ["Mg", 0.1121, 0.5758, 0.0789], ["Hf", 0.4731, 0.9165, 0.0156], ["N", 0.8342, 0.852, 0.245], ["O", 0.0455, 0.5187, 0.9137], ["O", 0.8644, 0.0986, 0.024], ["O", 0.6298, 0.137, 0.0855], ["Hf", 0.7382, 0.2382, 0.9814], ["Mg", 0.6844, 0.8564, 0.4151], ["O", 0.91, 0.4464, 0.6586], ["Mg", 0.4931, 0.0933, 0.8054], ["Mg", 0.7807, 0.4131, 0.1761], ["O", 0.5844, 0.7123, 0.0063]]}, "run_times": ["r²SCAN and HSE06 on the channel's crystal in our DFT code (8 atoms): 9 s on 16 vCPUs (AMD EPYC).", "melt, quench and vibrations of the glass with PET-MAD, 6 runs (112 atoms): 1,973 to 2,738 s each on 4 vCPUs (AMD EPYC).", "r²SCAN relaxation of the glass in our DFT code, 6 runs (112 atoms): 167 to 360 s each on 16 vCPUs (AMD EPYC, Intel Xeon).", "levels of the glass in our DFT code, once with HSE06 and twice with dielectric-dependent PBE0, 6 runs (112 atoms): 385 to 897 s each on 16 vCPUs (AMD EPYC, Intel Xeon).", "melt and quench of the insulator on the channel with PET-MAD, 10 runs (241 atoms): 989 to 1,797 s each on 16 vCPUs (AMD EPYC, Intel Xeon).", "r²SCAN relaxation of the stack in our DFT code, 10 runs (241 atoms): 132 to 267 s each on 16 vCPUs (AMD EPYC, Intel Xeon)."]}